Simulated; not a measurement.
{"fragment": "CCHCC", "formula": "C4H", "covered_by": "Al*, 16 in the cell, or 15.6 a nm²", "face": "IrAl(110)", "about": "Part of a network of reactions for the thermal atomic layer deposition of IrAl on itself. The slab was cut from the crystal at rev-vdW-DF2's lattice (a = 3.006 Å), and is 6.5 Å thick, with its lowest 50% of atoms held and Al and Ir outermost. In rev-vdW-DF2 it had the lowest surface energy, by only 1 to 3%, of 8 endings of 5 low-index faces that aren't polar, each in its smallest cell, at chemical potentials midway between those of the film's equilibria with its two neighbouring solids. In rev-vdW-DF2's tests of this slab with Cl, CO and an adatom, a finer k-mesh than the energies' moved an energy of adsorption by up to 0.04 eV (2.2%), a wider cell (where the site was the same) by 0.02 eV (1.0%), and more held layers by 0.08 eV (4.1%), where the percentages are of those energies' mean size.", "method": "Plane-wave PAW DFT in our DFT code. rev-vdW-DF2 made the structures and vibrations, from starts that learned potentials proposed, and r²SCAN+rVV10, optB88-vdW and RPBE are single points on those structures. optB88-vdW is close kin to rev-vdW-DF2, so their agreement shows little. RPBE has no dispersion, so it binds large fragments too weakly, to the slab and to each other. A star marks what is adsorbed. Energies are electronic, with no zero-point energy unless they say so. PET-MAD ran with D3 dispersion. The slab is Al32Ir32, with its lowest 32 atoms held, in a cell of 1.02 nm² by 25 Å, with a dipole correction. Its k-mesh is 2×2 shifted for structures and 3×3 for energies, which are extrapolated from a Gaussian smearing of 0.2 eV. Each energy had a search for lower electronic states. rev-vdW-DF2's also tested for a magnet, and the other methods have spin only where it found one. In a bond or a structure the slab's atoms are marked (s) and the layer's (l), and z is from the slab's highest atom under the layer alone. Atoms count as bonded within 1.22 times the sum of their covalent radii plus 0.1 Å, and hollows of different stacking aren't told apart. Wavenumbers are with the slab held still, so by the reduced mass the stretch of a bond to one of its atoms is too low, by up to about half where that atom is much the lighter. The layer is held still too, so the stretch of a heavy atom's bond to one of its light atoms can be several times too low. The layer serves as the surface. Its atoms stay near their places in the lowest arrangement found in which all touch the slab, and none of the slab's moves by over about 1.8 Å. Each energy is taken against that layer alone. Whatever the equation names is added to the whole layer. Whether such a layer would form, or last at a process's temperature, isn't tested here.", "the_layer_alone_in_rev-vdW-DF2": {"copies_by_their_bonds": {"Al to 1 Al and 2 Ir": 8, "Al to 2 Al and 1 Ir": 8}, "contacts_of_bonding_length_between_copies": {"Al–Al": 48}}, "known_errors": ["Against 9 binding energies of H, O and small molecules on Ru, Rh and Ir, derived from measurements, the mean absolute error was 0.33 eV (29% of the mean size) in rev-vdW-DF2, 0.49 (43%) in r²SCAN+rVV10, 0.33 (29%) in optB88-vdW and 0.29 (25%) in RPBE. In rev-vdW-DF2, all of them were too strong. RPBE's error is mostly that of NH₃ and two alkanes, which it binds too weakly or not at all. In rev-vdW-DF2, 7 differences between them of over 0.2 eV (0.61 on average) were 25% off, and 100% had the right sign. So rev-vdW-DF2 missed our pass mark (0.2 eV and 25%, with differences under 50% off and 85% right in sign). Trends between faces are barely tested. No measured case had a halogen, a precursor or a large ligand, or was on Mo or a compound.", "That check is of clean faces. Among spectators only two values were checked, water's binding among O on Ru and CO's barrier to burning among O on Rh (with 0.44 of a layer, against the measured 0.5), and the mean absolute error was 0.18 eV (20% of the mean size) in rev-vdW-DF2, 0.33 (37%) in r²SCAN+rVV10, 0.18 (21%) in optB88-vdW and 0.27 (30%) in RPBE. These are too few for a pass.", "A lower arrangement may exist. A fragment that is no step's reactant has seldom had such a start.", "Of 161 random states and tops on covered faces, a search twice as long from another seed found one lower by over 0.1 eV for 29 (18%), by 1.12 eV at most, and only a higher one for 25. It found one for 1 of the 2 that had none.", "In 14 random cases with no spin in the narrower cells, VASP's r²SCAN+rVV10 gave the saddles' heights over their two ends within 0.008 eV of this program's on average (1.0% of their mean size), and 0.04 eV at worst."], "search": "The learned potential PET-MAD relaxed 112 starts, and then 64 changes to the lowest. Another learned potential relaxed the lowest again, with more starts. DFT relaxed 5 of the proposed structures.", "reaction": "4 CH4(g) → CCHCC* + 7.5 H2(g)", "its_energy_eV": {"covered": {"rev-vdW-DF2": 6.28, "r²SCAN+rVV10": 6.76, "optB88-vdW": 6.12, "RPBE": 7.47, "range": "1.35 eV, 20% of their mean size (0.64 eV without RPBE)", "signs": "agree"}, "clean": {"rev-vdW-DF2": 6.56, "r²SCAN+rVV10": 7.09, "optB88-vdW": 6.67, "RPBE": 7.72}}, "rise_from_the_clean_face_eV": {"rev-vdW-DF2": -0.28, "r²SCAN+rVV10": -0.33, "optB88-vdW": -0.55, "RPBE": -0.25, "range": "0.30 eV, 85% of their mean size (0.27 eV without RPBE)", "signs": "agree"}, "in_rev-vdW-DF2": {"bonded": "C to 3 Al; C to 1 Al; C to 4 Al", "bonded_on_the_clean_face": "C to 1 Al and 2 Ir (×2); C to 1 Ir", "bonds_to_the_slab_Å": {"C1–Al(l)": [2.05, 2.07, 2.07], "C2–Al(l)": [2.33], "C5–Al(l)": [2.05, 2.05, 2.13, 2.15]}, "own_bonds_Å": {"C1–C2": 1.31, "C2–C3": 1.34, "C3–H4": 1.09, "C3–C5": 1.52}, "bader_charge_e": "not given, as its basins were doubtful", "work_function_eV": {"the_layer_alone": 4.38, "with_it": 4.11}, "wavenumbers_cm-1": "168 251 279 323 411 490 511 531 645 653 934 1075 1239 1734 3088", "structure_Å": "C1 0.00 0.00 3.63; C2 -0.93 0.66 4.29; C3 -2.02 1.43 4.40; H4 -2.49 1.77 5.32; C5 -2.50 1.77 2.99; Al(l) 1.67 0.70 2.64; Al(l) -0.96 0.68 1.96; Al(l) -0.10 -1.81 2.64; Al(l) -3.70 0.28 2.25; Al(l) -1.50 3.39 2.25; Al(l) -4.06 2.87 2.07"}, "notes_on_the_results": {"doubts": ["In rev-vdW-DF2 1 of 5 starts of CCHCC* didn't stay as they were. The lowest of those moved an atom of the surface by 1.7 Å, 0.15 eV above the given state."]}, "run_times": ["a search for a fragment's layers with the learned potential PET-MAD (84 atoms): 885 s on 16 vCPUs (AMD EPYC).", "anneals by molecular dynamics, and relaxations with a learned potential, and not DFT (80 atoms): 128 s on one shared H100.", "relaxations with a learned potential, and not DFT, 2 runs (80 to 85 atoms): 1 to 22 s each on one shared H100.", "rev-vdW-DF2 relaxation of a slab in our DFT code, 9 runs (80 to 85 atoms): 35 to 417 s each on 16 vCPUs (AMD EPYC, Intel Xeon).", "rev-vdW-DF2 single point on a slab in our DFT code, with a search for lower electronic states, 4 runs (80 to 85 atoms): 15 to 389 s each on 16 vCPUs (AMD EPYC).", "a search for a fragment's poses with the learned potential PET-MAD (85 atoms): 842 s on 16 vCPUs (Intel Xeon).", "r²SCAN+rVV10 single point on a slab in our DFT code, with a search for lower electronic states, 2 runs (80 to 85 atoms): 114 to 236 s each on 16 vCPUs (AMD EPYC, Intel Xeon).", "optB88-vdW single point on a slab in our DFT code, with a search for lower electronic states, 2 runs (80 to 85 atoms): 30 to 45 s each on 16 vCPUs (AMD EPYC).", "RPBE single point on a slab in our DFT code, with a search for lower electronic states, 2 runs (80 to 85 atoms): 28 to 33 s each on 16 vCPUs (AMD EPYC).", "rev-vdW-DF2 force constants of an adsorbate by finite differences in our DFT code (85 atoms): 289 s on 16 vCPUs (AMD EPYC)."]}